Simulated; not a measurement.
{"formula": "Cs2TeI2Cl4", "space_group": "I4/mmm", "property": "refractive index and optical absorption", "method": {"name": "r²SCAN+rVV10 by independent particles, moved to HSE06's gap, without excitons, local fields, phonons or spin–orbit coupling", "program": "dft", "known_error": "In our tests on 54 crystals with direct gaps over 1.2 eV, it missed the refractive index measured below the gap by 3% on average, while Abbe numbers were about a quarter too high, and absorption near the edge was often only half the measured."}, "notes": ["The onsets share the error of HSE06's gap. In our tests on 150 semiconductors to which it gave 1 to 4 eV, HSE06 missed the measured gap by 0.3 eV on average, and was up to about 1 eV too narrow in ionic ones.", "Coordinates of k are in the reciprocal axes of the conventional cell.", "The remaining notes are on the crystal's structure and ground state.", "The gap of a halide in r²SCAN+rVV10 is typically 25 to 35% too narrow, by our tests.", "With spin–orbit coupling a gap in r²SCAN+rVV10 is usually too narrow, so it needn't be nearer the real one than the gap without."], "caution": "Some of these results are doubtful; see the notes after them.", "structure": {"cell": {"a": 7.935, "c": 10.222}, "sites": [["Cs", "4d", 0, 0.5, 0.25], ["Te", "2a", 0, 0, 0], ["I", "4e", 0, 0, 0.2868], ["Cl", "8h", 0.2278, 0.2278, 0]], "relaxed_in": "r²SCAN+rVV10", "starting_structure": "a calculated one, made by putting other elements into a structure from the Materials Project or the Crystallography Open Database and relaxing it with the learned potential PET-OMat"}, "values": {"refractive_index_at_long_wavelengths": 2.23, "electronic_permittivity": 4.96, "refractive_index_at_589_nm": 2.59, "refractive_index_at_589_nm_by_polarisation": {"across c": 2.22, "along c": 3.21}, "birefringence_at_long_wavelengths": 0.449, "birefringence_at_589_nm": 0.993, "abbe_number": null, "onset_of_direct_absorption_at_1_per_μm_eV": 2.45, "onset_above_band_gap_eV": 0.25, "onset_of_direct_absorption_at_10_per_μm_eV": 2.5, "direct_absorption_at_589_nm_per_μm": 0, "efficiency_of_an_ideal_solar_cell_0.5_μm_thick_by_direct_absorption_percent": 11.8}, "ground_state": {"method": "r²SCAN+rVV10", "program": "dft", "energy_above_hull_meV_per_atom": 18, "magnetic_order": "none"}, "notes_on_the_results": {"notes": ["Every transition is moved up by 0.38 eV, which makes the least direct gap 2.45 eV, as in HSE06. The band gap in HSE06 is 2.20 eV, and without phonons nothing is absorbed between the two.", "The transition across r²SCAN+rVV10's least direct gap, at the zone-boundary point k = (0.5, 0, 0.5), is allowed: its Kane energy 2|p|²/m is 2.92 eV, as a mean over polarisations (0.44 across c and 7.9 along c).", "The polarisations' onsets lie close together: their spread, from where one reaches 1 per μm to where all do, is 0.01 eV.", "Up to 9 eV, the mean ε₂, smoothed by 0.1 eV, has 6 peaks, of which the lowest in energy and the most prominent are 6.3 at 2.7 eV, 5.2 at 3.7 eV, 4.4 at 4.3 eV and 3.5 at 6.3 eV.", "The mean index rises by 0.9523 from 656 to 486 nm, for an Abbe number of 1.7, which doesn't count, since the crystal absorbs at or near those wavelengths.", "Sunlight (AM1.5G) offers 10.6 mA/cm² above the band gap of 2.20 eV, of which a film 500 nm thick on a mirror, with no reflection at its front, absorbs 6.8 by direct transitions. With only the radiative loss of a perfect absorber with that gap, a film's efficiency would be 11.8%.", "Spin–orbit coupling, which is left out, narrows the least direct gap by 0.18 eV, and may move the onsets by as much.", "The remaining notes are on the crystal's structure and ground state.", "The crystal's relaxation began in space group I4/m with 9 atoms in the primitive cell, and ended within 0.03 Å of the higher symmetry of space group I4/mmm."]}, "run_times": {"this_property": ["HSE06 single point with band energies (9 atoms, 3×3×3 k-mesh, bands at 3 k-points): 25 s on 16 vCPUs (Intel Xeon).", "r²SCAN+rVV10 single point with independent-particle optics (9 atoms, 75 k-points, 103 bands, k·p interpolation between the k-points): 33 s on 4 vCPUs (AMD EPYC).", "r²SCAN+rVV10 single point with independent-particle optics (9 atoms, 75 k-points, 1 k-point for the optics, 19 empty bands): 20 s on 4 vCPUs (AMD EPYC).", "Together these used 10 vCPU-minutes."]}}